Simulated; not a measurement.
{"formula": "Ba2Sr4Bi3F2", "space_group": "I4/mmm", "property": "orbital make-up of the electronic states", "method": {"name": "r²SCAN+rVV10, with Löwdin's projections of the states", "program": "our DFT code", "known_error": "In our tests on 61 crystals, our DFT code and VASP agreed within 0.05 eV on a centre and 1 point on a share nine times in ten, but another choice of orbitals often changes a share by 10 to 60% of itself, and typically moves a centre by 0.1 eV, or by 0.3 for an early metal's d and 0.7 for a metal's p."}, "notes": ["Our DFT code projects the states on free atoms' orbitals, made orthogonal by Löwdin's method, and our own script averages over energy, so counts and shares are approximate.", "A shell's centre is the mean energy of the middle 80% of its filled states, over all its element's atoms, and its marks are the means around their 10% and 90% points. Its count includes its share of the bonds, so a formally empty shell has one too.", "What a shell has below the lowest energy that is counted, as in the 2s bands of N, O and F, is left out, so its count can be short.", "Energies are from the Fermi level, and states are counted down to −12 eV, or −17 for Ba 5p and Bi 6s. A shell may have gaps between its marks, so its centre is a mean and needn't be a level. Weight in a distant band can pull a mark far out, and the centre too.", "Densities of states are of both spins, and are converged to about 5%, except beside narrow peaks and in dips. Those at the Fermi level are averaged over about 0.1 eV, so beside a steep edge they take in its tail.", "The rest of the states lies in shells that aren't named, such as most elements' outer s, or in no orbital, as between the atoms. Most metals' empty p shells aren't projected on, so their neighbours' counts and shares take in part of that weight.", "The empty d shells of Ba and Sr are projected on for the shares, and not for the counts.", "The d shells of Ba and Sr are wide enough to take in part of the neighbours' states, so their weight at the Fermi level can be too high.", "These states are calculated without spin–orbit coupling, which would split Ba 5p and Bi 6p."], "caution": "The crystal's structure or ground state is in some doubt; see the notes after the results.", "structure": {"cell": {"a": 5.139, "c": 27.444}, "sites": [["Ba", "4e", 0, 0, 0.299], ["Sr", "8g", 0, 0.5, 0.0809], ["Bi", "2a", 0, 0, 0], ["Bi", "4e", 0, 0, 0.1674], ["F", "4e", 0, 0, 0.4094]], "relaxed_in": "r²SCAN+rVV10", "starting_structure": "a calculated one from the Alexandria database"}, "values": {"filled_shells": {"Ba 5p": {"electrons_per_atom": 6.0, "centre_eV": -14.95, "lower_mark_eV": -15.1, "upper_mark_eV": -14.8}, "Bi 6s": {"electrons_per_atom": 1.8, "centre_eV": -11.2, "lower_mark_eV": -11.6, "upper_mark_eV": -11.0}, "Bi 6p": {"electrons_per_atom": 4.9, "centre_eV": -2.69, "lower_mark_eV": -3.6, "upper_mark_eV": -2.0}, "F 2p": {"electrons_per_atom": 5.8, "centre_eV": -8.4, "lower_mark_eV": -8.8, "upper_mark_eV": -8.2}}, "states_at_the_fermi_level_per_eV_per_atom": 0.46, "mean_states_per_eV_per_atom_in_ranges_from_the_fermi_level": {"−1.5 to 0 eV": 0.06, "−0.3 to 0 eV": 0.27, "0 to 0.3 eV": 0.51, "0 to 1.5 eV": 0.83}, "shares_at_the_fermi_level_percent": {"Ba 5d": 56, "Sr 4d": 30, "Bi 6p": 3, "F 2p": 1, "the rest": 10}, "states_at_the_fermi_level_per_eV_per_atom_of_its_element": {"Ba 5d": 1.41, "Sr 4d": 0.38, "Bi 6s": 0.006, "Bi 6p": 0.047, "F 2p": 0.029}}, "ground_state": {"method": "r²SCAN+rVV10", "program": "our DFT code", "energy_above_hull_meV_per_atom": 62, "magnetic_order": "ferromagnetic", "kind_of_order_is_decided_in_this_method": false}, "notes_on_the_results": {"notes": ["Within 1.5 eV of the Fermi level the density of states, per eV and atom and averaged over about 0.1 eV, is highest (1.21) at the upper end of that range. Unaveraged, it is under 0.002, as in a gap or a very light band, from about −1.58 to −0.63 eV.", "The remaining notes are on the crystal's structure and ground state.", "The magnetic order is undecided, since no order with opposed spins was tried. DFT often gives a metal weak moments that the real one lacks, so this one's may not be real."]}, "run_times": {"this_property": ["Our DFT code, r²SCAN+rVV10 single point with density of states, 4 runs (11 atoms, 13×13×13 k-mesh for the density of states, spin-polarised): from 98 s (7×7×7 k-mesh) to 3.1 min (11×11×11 k-mesh) on 16 vCPUs (AMD EPYC), summing to 9.1 min.", "Of these, the runs added for the analysis of the shells (methods run: r²SCAN+rVV10) used 68 vCPU-minutes.", "Of these, the runs added for the analysis of the Fermi level (methods run: r²SCAN+rVV10) used 77 vCPU-minutes.", "A calculation may also rest on runs that weren't added for it."]}}